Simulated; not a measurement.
{"formula": "W10O29", "space_group": "P2/m", "property": "relaxed structure and ground state", "method": {"name": "vdW-DF2", "program": "VASP 6.6.1", "in_general": "The crystal is relaxed with density functional theory in VASP, a plane-wave PAW code, using vdW-DF2, a nonlocal van der Waals functional, with spin. DFT starts from a learned potential's guess (PET-MAD or PET-OMat) where that lies near the starting structure, and from the starting structure too where the guess goes far. A few collinear magnetic orders are tried wherever a moment survives, and the relaxation keeps the starting symmetry unless such an order lowers it. All this is at 0 K, for perfectly ordered crystals, without zero-point energy, spin–orbit coupling or a Hubbard U. VASP gives the energies, forces and stresses, and our own optimiser moves the atoms and the cell, with the stress corrected for the finite cutoff."}, "structure": {"cell": {"a": 12.323, "b": 3.854, "c": 24.214, "beta": 94.38}, "sites": [["W", "2m", 0.0163, 0, 0.8243], ["W", "2m", 0.1129, 0, 0.3286], ["W", "2m", 0.1445, 0, 0.9741], ["W", "2m", 0.1773, 0, 0.6199], ["W", "2m", 0.234, 0, 0.4849], ["W", "2m", 0.2728, 0, 0.1233], ["W", "2m", 0.3074, 0, 0.7737], ["W", "2m", 0.4001, 0, 0.2751], ["W", "2m", 0.4355, 0, 0.9254], ["W", "2m", 0.4756, 0, 0.5689], ["O", "1a", 0, 0, 0], ["O", "1d", 0.5, 0, 0], ["O", "2m", 0.0368, 0, 0.6391], ["O", "2m", 0.0502, 0, 0.2586], ["O", "2m", 0.0825, 0, 0.8958], ["O", "2m", 0.1252, 0, 0.532], ["O", "2m", 0.1256, 0, 0.1532], ["O", "2m", 0.163, 0, 0.7915], ["O", "2m", 0.1699, 0, 0.4158], ["O", "2m", 0.2092, 0, 0.0506], ["O", "2m", 0.2515, 0, 0.6873], ["O", "2m", 0.257, 0, 0.3115], ["O", "2m", 0.2912, 0, 0.9487], ["O", "2m", 0.3217, 0, 0.5749], ["O", "2m", 0.3339, 0, 0.2058], ["O", "2m", 0.3698, 0, 0.845], ["O", "2m", 0.401, 0, 0.479], ["O", "2m", 0.4177, 0, 0.1026], ["O", "2m", 0.4568, 0, 0.7435], ["O", "2m", 0.4655, 0, 0.3616], ["O", "2n", 0.0184, 0.5, 0.8184], ["O", "2n", 0.1113, 0.5, 0.3375], ["O", "2n", 0.1448, 0.5, 0.9734], ["O", "2n", 0.1809, 0.5, 0.6115], ["O", "2n", 0.2518, 0.5, 0.4877], ["O", "2n", 0.2716, 0.5, 0.1278], ["O", "2n", 0.3092, 0.5, 0.7664], ["O", "2n", 0.3995, 0.5, 0.2837], ["O", "2n", 0.4365, 0.5, 0.9227], ["O", "2n", 0.4746, 0.5, 0.5631]], "relaxed_in": "vdW-DF2", "starting_structure": "a measured one from the Crystallography Open Database", "before_relaxation": {"space_group": "P2/m", "cell": {"a": 12.1, "b": 3.78, "c": 23.4, "beta": 95}, "sites": [["W", "2m", 0.019, 0, 0.822], ["W", "2m", 0.11, 0, 0.331], ["W", "2m", 0.147, 0, 0.974], ["W", "2m", 0.178, 0, 0.618], ["W", "2m", 0.24, 0, 0.483], ["W", "2m", 0.273, 0, 0.128], ["W", "2m", 0.308, 0, 0.771], ["W", "2m", 0.403, 0, 0.28], ["W", "2m", 0.437, 0, 0.923], ["W", "2m", 0.47, 0, 0.568], ["O", "1a", 0, 0, 0], ["O", "1d", 0.5, 0, 0], ["O", "2m", 0.034, 0, 0.643], ["O", "2m", 0.046, 0, 0.255], ["O", "2m", 0.083, 0, 0.898], ["O", "2m", 0.105, 0, 0.525], ["O", "2m", 0.127, 0, 0.153], ["O", "2m", 0.163, 0, 0.796], ["O", "2m", 0.175, 0, 0.407], ["O", "2m", 0.21, 0, 0.051], ["O", "2m", 0.243, 0, 0.694], ["O", "2m", 0.257, 0, 0.306], ["O", "2m", 0.292, 0, 0.948], ["O", "2m", 0.313, 0, 0.578], ["O", "2m", 0.338, 0, 0.204], ["O", "2m", 0.372, 0, 0.847], ["O", "2m", 0.4, 0, 0.474], ["O", "2m", 0.418, 0, 0.103], ["O", "2m", 0.452, 0, 0.745], ["O", "2m", 0.467, 0, 0.356], ["O", "2n", 0.019, 0.5, 0.822], ["O", "2n", 0.11, 0.5, 0.331], ["O", "2n", 0.147, 0.5, 0.974], ["O", "2n", 0.178, 0.5, 0.618], ["O", "2n", 0.24, 0.5, 0.483], ["O", "2n", 0.273, 0.5, 0.128], ["O", "2n", 0.308, 0.5, 0.771], ["O", "2n", 0.403, 0.5, 0.28], ["O", "2n", 0.437, 0.5, 0.923], ["O", "2n", 0.47, 0.5, 0.568]]}}, "values": {"volume_Å3_per_atom": 14.7, "density_g_per_cm3": 6.67, "formation_energy_eV_per_atom": -2.497, "band_gap_eV": 0.0, "magnetic_order": "none"}, "measured": ["Measured at an unlisted temperature: a = 12.100 Å, b = 3.780 Å, c = 23.400 Å and β = 95.00° (Arkiv foer Kemi 1, 513, 1949; COD 1538317). The relaxed volume is 7.5% larger. In the measured cell, the relaxed fractional coordinates put every atom within 0.29 Å of its measured place. One W atom's nearest neighbours in the measured crystal include O at 1.88 Å, and in the relaxed one those two lie 2.19 Å apart."], "notes_on_the_results": {"notes": ["Relaxed W₁₀O₂₉: space group P2/m, 78 atoms in the primitive cell, 14.70 Å³ per atom, 6.67 g/cm³", "Neighbours: W1, W2, W3, W6, W7, W8 and W9 have 6 O at 1.81 to 2.18 Å [WO₆ octahedron, uneven bonds, angles 82 to 98°]. W4 has 6 O at 1.81 to 2.17 Å [WO₆ octahedron, uneven bonds, angles 73 to 101°]. W5 and W10 have 6 O (5 at 1.78 to 2.07 and 1 at 2.30 to 2.36 Å) [WO₆ octahedron, uneven bonds, angles 71 to 108°]. O1, O2, O5, O7, O8, O10, O12, O13, O16, O18, O19, O21, O22, O23, O24, O25, O26, O27, O28, O29 and O30 have 2 W at 1.83 to 2.05 Å (167 to 180° apart). O3, O4, O9, O11, O15 and O20 have 2 W (1 at 1.78 to 1.83 and 1 at 2.06 to 2.18 Å) (168 to 178° apart). O6 has 2 W at 1.83 and 2.17 Å (116° apart). O14 has 3 W (1 at 1.91, 1 at 2.16 and 1 at 2.36 Å). O17 has 3 W (1 at 1.98, 1 at 2.07 and 1 at 2.30 Å). The shortest W–W distance is 3.39 Å.", "DFT ends in this structure both from the starting structure and from a learned potential's guess.", "Formation energy: −2.497 eV per atom, from bcc W (space group Im-3m) and O₂ molecules.", "Magnetism: no moments. No lower state came from starting with parallel or opposed spins. A doubled cell would be over our limit of 80 atoms, and so spins that are one cell apart couldn't be opposed, as in W–W pairs at 3.85 Å. Moments that survive only when those are opposed would have been missed.", "Band gap (vdW-DF2): none, so it is a metal. Its Fermi level lies about 0.5 eV above a gap of about 0.9 eV, with 4 electrons between them for every 78 atoms. The density of states at the Fermi level, averaged over about 0.1 eV, is 0.12 per eV per atom."]}, "run_times": {"this_calculation": ["The learned potential PET-MAD, first guess at the structure, which DFT may not use (78 atoms): 38 s on 4 vCPUs (AMD EPYC).", "VASP, vdW-DF2 single point, 10 runs (78 atoms): from 17 min (21 k-points, light settings) to 2.8 h (21 k-points, spin-polarised, light settings) on 32 vCPUs, summing to 7.9 h.", "The learned potential PET-OMat, finite-difference Hessian to precondition DFT's relaxation, 2 runs (78 atoms): 31 to 41 s each on 4 vCPUs (Intel Xeon).", "VASP, vdW-DF2 relaxation, 2 runs (78 atoms): 5.2 h (10 k-points, 14 steps) and 5.3 h (16 k-points, 10 steps) on 32 vCPUs.", "VASP, vdW-DF2 single point with band energies (78 atoms, 40 k-points, bands at 55 k-points): 4.8 h on 32 vCPUs (AMD EPYC).", "Together these used 742 vCPU-hours."]}}